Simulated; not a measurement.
{"formula": "Ni6Zn5Al", "space_group": "P2/m", "property": "relaxed structure and formation energy", "method": {"name": "r²SCAN", "program": "dft", "known_error": "On alloys and other crystals with few anions or none in our tests, it missed measured formation enthalpies by 0.05 eV per atom and volumes by 1.5% on average. Its competing phases and elements may have used any of our builds. Put on one zero, their energies agreed within 0.13 meV per atom in nine of ten, but about one magnetic run in fifty ended in another state."}, "notes": ["A learned potential took the relaxation's first steps, and DFT finished it. No distortion of lower symmetry was looked for, except any that an order of spins or orbitals brings, so the crystal may be unstable against one.", "The hull is built from a list of measured and predicted phases of these elements, in the same method. Most of those were relaxed by a learned potential and then loosely by DFT, which in a few left the potential's cell as it was.", "In our tests the cohesive energies of 22 transition metals missed by 0.4 eV per atom on average, and a compound carries its elements' errors in proportion.", "The states at the Fermi level are averaged over about 0.1 eV.", "A label such as Ni1 counts that element's sites, in the structure's order.", "The formation energy is relative to ferromagnetic fcc Ni, hcp Zn and fcc Al.", "Our list of phases has no other structure of this formula, so none was compared."], "values": {"formation_energy_eV_per_atom": -0.325, "energy_above_hull_meV_per_atom": 0, "cohesive_energy_eV_per_atom": 3.56, "band_gap_eV": 0.0, "states_at_fermi_level_per_eV_per_atom": 0.29, "unenhanced_sommerfeld_coefficient_mJ_per_K2_per_mol_of_atoms": 0.68, "density_g_per_cm3": 8.43, "volume_Å3_per_atom": 11.59, "magnetic_order": "none", "dimensions_of_bonding": 3, "is_polar": false, "nearest_neighbours_Å": {"Ni–Al": 2.47, "Ni–Zn": 2.47}, "neighbours": {"Ni1": "2 Al at 2.48 Å, 6 Zn (4 at 2.49 and 2 at 2.50 Å) and 4 Ni (1 at 2.66, 2 at 2.69 and 1 at 2.71 Å) [cuboctahedron]", "Ni2": "1 Al at 2.47 Å, 7 Zn at 2.47 to 2.51 Å and 4 Ni (1 at 2.67, 1 at 2.68 and 2 at 2.69 Å) [cuboctahedron]", "Zn1": "8 Ni (4 at 2.47 and 4 at 2.50 Å), 2 Al at 2.68 Å and 2 Zn at 2.70 Å [cuboctahedron]", "Zn2": "8 Ni (6 at 2.49 and 2 at 2.51 Å) and 4 Zn (1 at 2.65, 2 at 2.68 and 1 at 2.70 Å) [cuboctahedron]", "Zn3": "8 Ni (2 at 2.48, 4 at 2.49 and 2 at 2.50 Å), 3 Zn (1 at 2.63 and 2 at 2.68 Å) and 1 Al at 2.71 Å [cuboctahedron]", "Al": "8 Ni (4 at 2.47 and 4 at 2.48 Å) and 4 Zn (2 at 2.68 and 2 at 2.71 Å) [cuboctahedron]"}, "lowest_mixture_of_other_formulas": [{"formula": "NiZn", "space_group": "P4/mmm", "share_of_atoms": 0.667, "formation_energy_eV_per_atom": -0.254, "structure_is_from": "the Materials Project"}, {"formula": "Ni2ZnAl", "space_group": "P4/mmm", "share_of_atoms": 0.333, "formation_energy_eV_per_atom": -0.467, "structure_is_from": "Alexandria"}], "energy_above_that_mixture_meV_per_atom": 0}, "structure": {"cell": {"a": 4.191, "b": 5.367, "c": 6.258, "beta": 98.76}, "sites": [["Ni", "2i", 0, 0.2524, 0], ["Ni", "4o", 0.3401, 0.2507, 0.6692], ["Zn", "1d", 0.5, 0, 0], ["Zn", "2m", 0.1617, 0, 0.3337], ["Zn", "2n", 0.1617, 0.5, 0.3358], ["Al", "1e", 0.5, 0.5, 0]], "relaxed_in": "r²SCAN", "before_relaxation": {"source": "a calculated one from the Alexandria database", "space_group": "P2/m", "cell": {"a": 4.273, "b": 5.406, "c": 6.341, "beta": 97.62}, "sites": [["Ni", "2i", 0, 0.2532, 0], ["Ni", "4o", 0.3388, 0.251, 0.6701], ["Zn", "1d", 0.5, 0, 0], ["Zn", "2m", 0.1633, 0, 0.3339], ["Zn", "2n", 0.1634, 0.5, 0.3363], ["Al", "1e", 0.5, 0.5, 0]]}}, "notes_on_the_results": {"notes": ["The relaxed crystal is itself among the listed phases, one from Alexandria.", "No lower state came from starting with parallel spins."]}, "run_times": {"relaxation_and_ground_state": ["The learned potential PET-OMat, first guess at the structure, which DFT may not use (12 atoms): 8 s on 4 vCPUs (Intel Xeon).", "r²SCAN single point, 2 runs (12 atoms): 15 s (250 k-points, light settings) and 17 s (72 k-points, spin-polarised) on 4 vCPUs (AMD EPYC).", "r²SCAN single point, 3 runs (12 atoms): from 9 s (250 k-points, spin-polarised, light settings) to 16 s (648 k-points) on 16 vCPUs (AMD EPYC), summing to 36 s.", "r²SCAN relaxation, 2 runs (12 atoms): 19 s (270 k-points, 7 steps) and 25 s (648 k-points, 6 steps) on 16 vCPUs (AMD EPYC).", "r²SCAN single point with band energies (12 atoms, 320 k-points, bands at 449 k-points): 22 s on 16 vCPUs (AMD EPYC).", "Together these used 30 vCPU-minutes."]}}